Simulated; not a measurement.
{"formula": "Zr2IrZn", "space_group": "Amm2", "property": "relaxed structure and formation energy", "method": {"name": "r²SCAN", "program": "dft", "known_error": "On alloys and other crystals with few anions or none in our tests, it missed measured formation enthalpies by 0.05 eV per atom and volumes by 1.5% on average. Its competing phases and elements may have used any of our builds. Put on one zero, their energies agreed within 0.13 meV per atom in nine of ten, but about one magnetic run in fifty ended in another state."}, "notes": ["A learned potential took the relaxation's first steps, and DFT finished it. No distortion of lower symmetry was looked for, except any that an order of spins or orbitals brings, so the crystal may be unstable against one.", "The values with spin–orbit coupling rest on a further run, with no atom moved. All the others leave it out.", "The hull is built from a list of measured and predicted phases of these elements, in the same method. Most of those were relaxed by a learned potential and then loosely by DFT, which in a few left the potential's cell as it was.", "In our tests the cohesive energies of 22 transition metals missed by 0.4 eV per atom on average, and a compound carries its elements' errors in proportion.", "The states at the Fermi level are averaged over about 0.1 eV.", "A label such as Zr1 counts that element's sites, in the structure's order.", "The formation energy is relative to ω-Zr (lower in r²SCAN than its usual form), fcc Ir and hcp Zn."], "values": {"formation_energy_eV_per_atom": -0.631, "energy_above_hull_meV_per_atom": 63, "cohesive_energy_eV_per_atom": 5.62, "band_gap_eV": 0.0, "states_at_fermi_level_per_eV_per_atom": 0.6, "unenhanced_sommerfeld_coefficient_mJ_per_K2_per_mol_of_atoms": 1.42, "density_g_per_cm3": 9.8, "volume_Å3_per_atom": 18.64, "magnetic_order": "none", "formation_energy_with_spin_orbit_eV_per_atom": -0.629, "band_gap_with_spin_orbit_eV": 0.0, "states_at_fermi_level_with_spin_orbit_per_eV_per_atom": 0.61, "dimensions_of_bonding": 3, "is_polar": true, "nearest_neighbours_Å": {"Ir–Zn": 2.72, "Zr–Ir": 2.75}, "neighbours": {"Zr1": "3 Ir (1 at 2.75 and 2 at 2.97 Å), 4 Zn at 2.80 Å and 6 Zr (2 at 3.44 and 4 at 3.49 Å)", "Zr2": "4 Ir at 2.77 Å, 3 Zn (2 at 2.86 and 1 at 2.88 Å) and 6 Zr (2 at 3.44 and 4 at 3.49 Å)", "Ir": "2 Zn at 2.72 Å and 7 Zr (1 at 2.75, 4 at 2.77 and 2 at 2.97 Å)", "Zn": "2 Ir at 2.72 Å and 7 Zr (4 at 2.80, 2 at 2.86 and 1 at 2.88 Å)"}, "shortest_distances_of_other_pairs_Å": {"Ir–Ir": 3.44, "Zn–Zn": 3.44}, "lowest_mixture_of_other_formulas": [{"formula": "Zr2Ir", "space_group": "Pnma", "share_of_atoms": 0.5, "formation_energy_eV_per_atom": -0.765, "structure_is_from": "Alexandria"}, {"formula": "ZrZn2", "space_group": "Fd-3m", "share_of_atoms": 0.25, "formation_energy_eV_per_atom": -0.374, "structure_is_from": "the Materials Project"}, {"formula": "ZrIrZn", "space_group": "Cmcm", "share_of_atoms": 0.25, "formation_energy_eV_per_atom": -0.81, "structure_is_from": "Alexandria"}], "energy_above_that_mixture_meV_per_atom": 48}, "structure": {"cell": {"a": 4.192, "b": 3.442, "c": 10.333}, "sites": [["Zr", "2a", 0, 0, 0], ["Zr", "2b", 0.5, 0, 0.288], ["Ir", "2a", 0, 0, 0.7338], ["Zn", "2b", 0.5, 0, 0.5666]], "relaxed_in": "r²SCAN", "before_relaxation": {"source": "a calculated one from the Alexandria database", "space_group": "Amm2", "cell": {"a": 4.24, "b": 3.455, "c": 10.35}, "sites": [["Zr", "2a", 0, 0, 0], ["Zr", "2b", 0.5, 0, 0.2893], ["Ir", "2a", 0, 0, 0.7329], ["Zn", "2b", 0.5, 0, 0.5665]]}}, "notes_on_the_results": {"notes": ["The crystal lies 63 meV per atom above another structure of this formula, one from Alexandria in space group P2_1/m. That structure has a formation energy of −0.693 eV per atom and 18.7 Å³ per atom, and is listed with 8 atoms in its primitive cell. On its own mesh of k-points, that structure's gap is zero in r²SCAN.", "No lower state came from starting with parallel or opposed spins."]}, "run_times": {"relaxation_and_ground_state": ["The learned potential PET-MAD, first guess at the structure, which DFT may not use (4 atoms): 10 s on 4 vCPUs (Intel Xeon).", "r²SCAN single point, 13 runs: from 5 s (4 atoms, 400 k-points, light settings) to 57 s (8 atoms, 240 k-points, spin-polarised, light settings) on 4 vCPUs (Intel Xeon), summing to 5.2 min.", "r²SCAN single point (8 atoms, 270 k-points, spin-polarised, light settings): 33 s on 16 vCPUs (Intel Xeon).", "r²SCAN relaxation, 2 runs (4 atoms, 540 k-points): 10 s (2 steps) and 39 s (8 steps) on 4 vCPUs (Intel Xeon).", "r²SCAN relaxation (4 atoms, 3,000 k-points, 5 steps): 15 s on 16 vCPUs (AMD EPYC).", "r²SCAN single point with band energies (4 atoms, 576 k-points, bands at 490 k-points): 44 s on 4 vCPUs (Intel Xeon).", "r²SCAN single point with density of states (4 atoms, 1,944 k-points): 60 s on 4 vCPUs (Intel Xeon).", "r²SCAN+SOC single point with density of states (4 atoms, 1,944 k-points): 53 s on 16 vCPUs (Intel Xeon).", "Together these used 59 vCPU-minutes."]}}